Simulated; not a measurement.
{"formula": "Cs2NaSbF6", "space_group": "R-3m", "property": "orbital make-up of the electronic states", "method": {"name": "r²SCAN, with Löwdin's projections of the states", "program": "our DFT code", "known_error": "In our tests on 61 crystals, our DFT code and VASP agreed within 0.05 eV on a centre and 1 point on a share nine times in ten, but another choice of orbitals often changes a share by 10 to 60% of itself, and typically moves a centre by 0.1 eV, or by 0.3 for an early metal's d and 0.7 for a metal's p."}, "notes": ["Our DFT code projects the states on free atoms' orbitals, made orthogonal by Löwdin's method, and our own script averages over energy, so counts and shares are approximate.", "A shell's centre is the mean energy of the middle 80% of its filled states, over all its element's atoms, and its marks are the means around their 10% and 90% points. Its count includes its share of the bonds, so a formally empty shell has one too.", "What a shell has below the lowest energy that is counted, as in the 2s bands of N, O and F, is left out, so its count can be short.", "Energies are from the valence-band top, and states are counted down to −12 eV, or −17 for Cs 5p and Sb 5s. A shell may have gaps between its marks, so its centre is a mean and needn't be a level. Weight in a distant band can pull a mark far out, and the centre too.", "The shares of the highest filled and the lowest empty state are means over any states that are degenerate with them. Those within 0.3 eV can differ, since a flatter band nearby can outweigh that state.", "The rest of the states lies in shells that aren't named, such as most elements' outer s, or in no orbital, as between the atoms. Most metals' empty p shells aren't projected on, so their neighbours' counts and shares take in part of that weight.", "The empty d shell of Cs isn't projected on, so the other atoms' shares take in part of that weight.", "These states are calculated without spin–orbit coupling, which would split Cs 5p and Sb 5p.", "The remaining notes are on the crystal's structure and ground state.", "The gap of a halide in r²SCAN is typically 25 to 35% too narrow, by our tests.", "With spin–orbit coupling a gap in r²SCAN is usually too narrow, so it needn't be nearer the real one than the gap without."], "caution": "The crystal's structure or ground state is in some doubt; see the notes after the results.", "structure": {"cell": {"a": 6.488, "c": 32.272}, "sites": [["Cs", "6c", 0, 0, 0.1257], ["Cs", "6c", 0, 0, 0.2815], ["Na", "6c", 0, 0, 0.4045], ["Sb", "3a", 0, 0, 0], ["Sb", "3b", 0, 0, 0.5], ["F", "18h", 0.1523, 0.8477, 0.4573], ["F", "18h", 0.1589, 0.8411, 0.0398]], "relaxed_in": "r²SCAN", "starting_structure": "a calculated one from the Open Quantum Materials Database"}, "values": {"filled_shells": {"Cs 5p": {"electrons_per_atom": 5.9, "centre_eV": -7.23, "lower_mark_eV": -7.5, "upper_mark_eV": -6.4}, "Sb 5s": {"electrons_per_atom": 1.8, "centre_eV": -5.63, "lower_mark_eV": -8.9, "upper_mark_eV": 0.0}, "Sb 5p": {"electrons_per_atom": 1.1, "centre_eV": -5.17, "lower_mark_eV": -6.1, "upper_mark_eV": -5.0}, "F 2p": {"electrons_per_atom": 5.7, "centre_eV": -3.71, "lower_mark_eV": -5.4, "upper_mark_eV": -3.0}}, "shares_within_0.3_eV_of_the_valence_band_top_percent": {"F 2p": 59, "Sb 5s": 35, "the rest": 6}, "shares_within_0.3_eV_of_the_conduction_band_bottom_percent": {"Sb 5p": 63, "F 2p": 16, "the rest": 21}, "shares_of_the_highest_filled_state_percent": {"F 2p": 60, "Sb 5s": 38, "the rest": 2}, "shares_of_the_lowest_empty_state_percent": {"Sb 5p": 68, "F 2p": 15, "the rest": 17}}, "ground_state": {"method": "r²SCAN", "program": "our DFT code", "energy_above_hull_meV_per_atom": 86, "magnetic_order": "none"}, "notes_on_the_results": {"notes": ["The highest energy at which Cs 5p holds most of the states is −6.89 eV, and the next band begins 1.45 eV above that.", "The remaining notes are on the crystal's structure and ground state.", "Another structure of this formula, one from the Materials Project in space group Fm-3m, lies 22 meV per atom below the crystal."]}, "run_times": {"this_property": ["Our DFT code, r²SCAN single point with density of states (20 atoms, 5×5×5 k-mesh, 10×10×10 k-mesh for the density of states): 52 s on 16 vCPUs (Intel Xeon)."]}}